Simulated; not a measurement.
{"material": "amorphous Ta₀.₆Al₀.₄O₁.₈N₀.₂ on GaN", "family": "amorphous insulators on GaN and silicon carbide", "design": {"channel": "GaN", "host": "Ta", "guest": "Al", "share": 0.4, "nitrogen": 0.1}, "what": "one cell of amorphous Ta₀.₆Al₀.₄O₁.₈N₀.₂", "formula": "Al14Ta21N7O63", "method": "Quenched from the melt with the learned potential PET-MAD, which also gave the vibrations, and relaxed with its cell in r²SCAN (our DFT code). The gap with vibrations is from one snapshot, so its difference from the gap at rest is noisy. A gap is at Γ. It passes over one filled level for every 20 anions, and up to as many empty ones that are spread over fewer than ten atoms. The optical permittivity is from r²SCAN in VASP.", "check_against_measurements": {"summary": "Barriers for holes were compared with 18 photoemission values from three groups, mostly of simple oxides on GaN. A change of insulator within one group's values was 0.63 eV off, against 1.03 eV for predicting no change, but among the metal oxides alone it was hardly better than predicting no change. Barriers for electrons failed the same check (1.6 eV off, no better than no change), and oxynitrides, the interface's own dipole and the other properties are unchecked.", "properties": {"barrier for holes": {"bar": "missed, with an error in a change of 0.63 eV, where 0.5 was allowed and predicting no change gives 1.03", "least_change_taken_as_resolved": "0.65 eV"}}, "failed": {"barrier for electrons": "an error in a change of 1.63 eV, against a bar of 0.50 and 1.60 for predicting no change"}}, "known_limit": "Against 12 measured cases on GaN and SiC, ten of this method's conduction edges were within about 0.8 eV, as often high as low. MgO's was about 3 eV too low, and that of an oxide of Al and Ti 1.5 eV too high. So a change in the barrier for electrons between insulators was no better than predicting none.", "caveats": ["By our own rule, a cell is partly crystallised if its cations' strongest Bragg peak is over half a perfect crystal's. Glassy ones have 0.15 to 0.4 of it, and some lie between.", "The hybrid's gaps of these glasses can miss those of real films by about 2 eV either way. Silica's is 9.9 eV against a measured 8.9 (Afanas'ev and Stesmans, 2000), and MgO's barriers on GaN are 2.3 eV for holes and 0.1 for electrons, against a measured 1.2 and 2.8 (Supardan and colleagues, 2019)."], "quench_ps": 14.4, "partly_crystallised": false, "density_g_cm3": 5.99, "optical_permittivity_zz": 3.739, "gap_ev": {"r2scan": 3.511, "hse06": 4.471, "dielectric_dependent_pbe0": 5.388, "dielectric_dependent_pbe0_with_vibrations": 4.96}, "cations": {"Al": {"anions_around": 4.357, "median_bond_angstrom": 1.808}, "Ta": {"anions_around": 5.476, "median_bond_angstrom": 1.952}}, "largest_force_left_ev_angstrom": 0.025, "structure_from_learned_potential": {"lattice_angstrom": [[11.51, 0.0, 0.0], [0.0, 11.51, 0.0], [0.0, 0.0, 11.51]], "sites_fractional": [["Al", 0.6224, 0.1994, 0.878], ["O", 0.1258, 0.8152, 0.1524], ["O", 0.4995, 0.1155, 0.8403], ["Al", 0.4032, 0.1284, 0.4329], ["O", 0.636, 0.811, 0.1732], ["O", 0.3491, 0.1535, 0.0263], ["O", 0.0914, 0.0822, 0.4064], ["O", 0.384, 0.9179, 0.7732], ["O", 0.3749, 0.0412, 0.3108], ["O", 0.4965, 0.4567, 0.1027], ["O", 0.5911, 0.2437, 0.0191], ["O", 0.2052, 0.9768, 0.9431], ["O", 0.0988, 0.6427, 0.3291], ["O", 0.6661, 0.7661, 0.396], ["Ta", 0.5838, 0.5679, 0.022], ["Al", 0.613, 0.8137, 0.5253], ["Ta", 0.596, 0.8527, 0.02], ["O", 0.9246, 0.2614, 0.7191], ["Al", 0.1242, 0.4754, 0.6664], ["Ta", 0.0069, 0.3848, 0.0474], ["N", 0.0952, 0.8453, 0.8106], ["Al", 0.3243, 0.7055, 0.0748], ["Ta", 0.8668, 0.0192, 0.9723], ["O", 0.4662, 0.7861, 0.5674], ["O", 0.8817, 0.7299, 0.2635], ["O", 0.4609, 0.9323, 0.9876], ["O", 0.7203, 0.0853, 0.2991], ["Ta", 0.2696, 0.9392, 0.2381], ["N", 0.2595, 0.1235, 0.7784], ["O", 0.1775, 0.3651, 0.7552], ["O", 0.2886, 0.7216, 0.6867], ["O", 0.8661, 0.3457, 0.117], ["Ta", 0.6819, 0.1002, 0.4558], ["Al", 0.1832, 0.7146, 0.8029], ["O", 0.6864, 0.7552, 0.6436], ["Ta", 0.6083, 0.4553, 0.7217], ["O", 0.2053, 0.4781, 0.5434], ["N", 0.1712, 0.0537, 0.1591], ["O", 0.9093, 0.2123, 0.3104], ["Ta", 0.3409, 0.4239, 0.479], ["Al", 0.0683, 0.9688, 0.5114], ["O", 0.0503, 0.2928, 0.49], ["Al", 0.1733, 0.5454, 0.2455], ["Ta", 0.759, 0.7892, 0.781], ["Ta", 0.7939, 0.2167, 0.2057], ["Ta", 0.0243, 0.0897, 0.2321], ["O", 0.7966, 0.3779, 0.457], ["Ta", 0.3651, 0.046, 0.9011], ["N", 0.9681, 0.4672, 0.63], ["O", 0.2981, 0.2412, 0.439], ["Ta", 0.1191, 0.9998, 0.7802], ["Ta", 0.3462, 0.8975, 0.625], ["Al", 0.3821, 0.4474, 0.2163], ["Ta", 0.3129, 0.2822, 0.7641], ["O", 0.3408, 0.317, 0.1486], ["O", 0.9986, 0.0335, 0.6415], ["O", 0.5468, 0.1897, 0.4491], ["O", 0.7627, 0.515, 0.7258], ["O", 0.71, 0.9695, 0.007], ["O", 0.8945, 0.6999, 0.7901], ["O", 0.1861, 0.9422, 0.6124], ["O", 0.129, 0.2466, 0.2496], ["O", 0.9611, 0.8942, 0.0015], ["N", 0.7992, 0.1585, 0.5634], ["O", 0.9841, 0.0754, 0.8543], ["O", 0.9673, 0.9462, 0.2622], ["O", 0.8074, 0.9434, 0.7756], ["O", 0.0744, 0.4931, 0.1401], ["Ta", 0.9108, 0.322, 0.5576], ["O", 0.3019, 0.5808, 0.1639], ["O", 0.4094, 0.567, 0.5046], ["O", 0.2603, 0.4477, 0.3265], ["O", 0.3984, 0.0262, 0.5468], ["O", 0.7073, 0.6007, 0.1201], ["O", 0.1941, 0.8716, 0.3646], ["O", 0.6266, 0.4867, 0.895], ["O", 0.2225, 0.7267, 0.9578], ["O", 0.6746, 0.3143, 0.268], ["O", 0.4737, 0.417, 0.3465], ["O", 0.6018, 0.4336, 0.5559], ["O", 0.7675, 0.1416, 0.8568], ["O", 0.9998, 0.8438, 0.4605], ["O", 0.1188, 0.2739, 0.0244], ["Al", 0.1175, 0.852, 0.9945], ["Ta", 0.9191, 0.5381, 0.7707], ["O", 0.3837, 0.3396, 0.625], ["O", 0.4869, 0.5659, 0.728], ["O", 0.0988, 0.5899, 0.7672], ["N", 0.6611, 0.7495, 0.9068], ["Al", 0.4116, 0.65, 0.6293], ["O", 0.6139, 0.3012, 0.7617], ["Ta", 0.7255, 0.7014, 0.2617], ["Al", 0.1514, 0.2263, 0.398], ["Ta", 0.0397, 0.7921, 0.3083], ["Al", 0.2272, 0.2101, 0.1234], ["N", 0.896, 0.1135, 0.104], ["O", 0.356, 0.8273, 0.1616], ["O", 0.4708, 0.6891, 0.0212], ["O", 0.6863, 0.5544, 0.3368], ["Al", 0.4461, 0.2908, 0.0334], ["O", 0.6382, 0.963, 0.5204], ["O", 0.3906, 0.3387, 0.8938], ["Ta", 0.8625, 0.1113, 0.7139], ["Ta", 0.6392, 0.4159, 0.394], ["O", 0.9514, 0.4526, 0.9075]]}, "structure_after_r2scan": {"lattice_angstrom": [[10.905, -0.198, -0.064], [-0.198, 11.901, 0.214], [-0.064, 0.214, 11.293]], "sites_fractional": [["Al", 0.6217, 0.216, 0.8631], ["O", 0.1597, 0.8022, 0.1498], ["O", 0.4807, 0.1588, 0.8168], ["Al", 0.4223, 0.1375, 0.4237], ["O", 0.629, 0.7926, 0.1977], ["O", 0.3433, 0.1724, 0.0119], ["O", 0.0899, 0.0795, 0.4138], ["O", 0.4066, 0.9344, 0.773], ["O", 0.3924, 0.0535, 0.2985], ["O", 0.4878, 0.4599, 0.087], ["O", 0.5998, 0.2428, 0.0218], ["O", 0.2208, 0.9656, 0.9518], ["O", 0.1104, 0.6462, 0.3498], ["O", 0.6905, 0.7346, 0.4183], ["Ta", 0.5853, 0.5829, 0.0084], ["Al", 0.6305, 0.8253, 0.5137], ["Ta", 0.558, 0.8397, 0.0509], ["O", 0.945, 0.2365, 0.7312], ["Al", 0.1307, 0.4677, 0.6809], ["Ta", 0.9972, 0.3887, 0.0518], ["N", 0.0965, 0.8441, 0.8127], ["Al", 0.3009, 0.7144, 0.0965], ["Ta", 0.8619, 0.997, 0.9873], ["O", 0.4711, 0.8008, 0.5479], ["O", 0.8975, 0.7223, 0.2617], ["O", 0.4913, 0.9756, 0.9887], ["O", 0.655, 0.0955, 0.2451], ["Ta", 0.2841, 0.9534, 0.2252], ["N", 0.2486, 0.1205, 0.776], ["O", 0.1878, 0.3644, 0.7756], ["O", 0.2933, 0.737, 0.6791], ["O", 0.8568, 0.3227, 0.1075], ["Ta", 0.7138, 0.1087, 0.4221], ["Al", 0.1849, 0.7193, 0.7981], ["O", 0.6835, 0.7898, 0.6561], ["Ta", 0.6069, 0.4694, 0.7078], ["O", 0.2213, 0.4791, 0.5606], ["N", 0.1675, 0.0587, 0.1626], ["O", 0.864, 0.1429, 0.3426], ["Ta", 0.3597, 0.4331, 0.4825], ["Al", 0.0638, 0.9691, 0.5181], ["O", 0.0555, 0.2866, 0.4948], ["Al", 0.1609, 0.5396, 0.2672], ["Ta", 0.7479, 0.7911, 0.8048], ["Ta", 0.7245, 0.2037, 0.1445], ["Ta", 0.0026, 0.0846, 0.2399], ["O", 0.7898, 0.3543, 0.47], ["Ta", 0.3657, 0.0523, 0.902], ["N", 0.965, 0.4491, 0.6458], ["O", 0.3098, 0.238, 0.4331], ["Ta", 0.1145, 0.9979, 0.7785], ["Ta", 0.3605, 0.9084, 0.6228], ["Al", 0.3719, 0.45, 0.2106], ["Ta", 0.3241, 0.276, 0.7717], ["O", 0.3315, 0.3184, 0.1498], ["O", 0.9858, 0.0181, 0.6459], ["O", 0.5736, 0.2044, 0.4319], ["O", 0.7565, 0.5456, 0.6835], ["O", 0.7123, 0.9296, 0.0323], ["O", 0.8814, 0.6964, 0.8137], ["O", 0.1933, 0.9498, 0.6124], ["O", 0.1043, 0.2376, 0.2493], ["O", 0.9658, 0.8816, 0.0191], ["N", 0.7873, 0.1519, 0.5804], ["O", 0.9868, 0.0618, 0.8681], ["O", 0.9768, 0.9328, 0.2599], ["O", 0.8039, 0.9405, 0.8087], ["O", 0.0549, 0.4875, 0.1624], ["Ta", 0.9161, 0.3073, 0.5752], ["O", 0.2906, 0.5824, 0.1784], ["O", 0.4057, 0.5859, 0.477], ["O", 0.2503, 0.4361, 0.3372], ["O", 0.4218, 0.0324, 0.5386], ["O", 0.709, 0.5991, 0.118], ["O", 0.2164, 0.8791, 0.3577], ["O", 0.639, 0.5079, 0.8814], ["O", 0.2193, 0.7188, 0.956], ["O", 0.6803, 0.3155, 0.2485], ["O", 0.4736, 0.4207, 0.3333], ["O", 0.5681, 0.4316, 0.5407], ["O", 0.7518, 0.1318, 0.8681], ["O", 0.0112, 0.8377, 0.4695], ["O", 0.1106, 0.2849, 0.0204], ["Al", 0.1201, 0.8411, 0.9883], ["Ta", 0.9144, 0.5456, 0.7689], ["O", 0.3851, 0.3321, 0.6288], ["O", 0.481, 0.5753, 0.7065], ["O", 0.0958, 0.594, 0.7596], ["N", 0.6314, 0.7464, 0.924], ["Al", 0.4076, 0.6644, 0.6041], ["O", 0.6525, 0.3253, 0.7601], ["Ta", 0.7339, 0.6842, 0.2723], ["Al", 0.1539, 0.2218, 0.3986], ["Ta", 0.0557, 0.7912, 0.3199], ["Al", 0.2143, 0.2115, 0.1206], ["N", 0.8755, 0.1067, 0.1093], ["O", 0.3871, 0.8466, 0.1434], ["O", 0.4549, 0.6876, 0.0416], ["O", 0.7077, 0.5331, 0.3378], ["Al", 0.4419, 0.3114, 0.0325], ["O", 0.6729, 0.9625, 0.4656], ["O", 0.419, 0.3572, 0.8843], ["Ta", 0.8528, 0.1021, 0.7272], ["Ta", 0.6432, 0.3952, 0.387], ["O", 0.9327, 0.462, 0.9099]]}, "run_times": ["r²SCAN and HSE06 on the channel's crystal in our DFT code (4 atoms): 11 s on 16 vCPUs (Intel Xeon).", "melt, quench and vibrations of the glass with PET-MAD, 6 runs (105 atoms): 2,579 to 3,092 s each on 4 vCPUs (AMD EPYC).", "r²SCAN relaxation of the glass in our DFT code, 6 runs (105 atoms): 155 to 717 s each on 16 vCPUs (AMD EPYC, Intel Xeon).", "levels of the glass in our DFT code, once with HSE06 and twice with dielectric-dependent PBE0, 6 runs (105 atoms): 257 to 639 s each on 16 vCPUs (AMD EPYC, Intel Xeon).", "melt and quench of the insulator on the channel with PET-MAD, 10 runs (291 atoms): 627 to 2,263 s each on 16 vCPUs (AMD EPYC, Intel Xeon).", "r²SCAN relaxation of the stack in our DFT code, 10 runs (381 atoms): 380 to 1,365 s each on 16 vCPUs (AMD EPYC, Intel Xeon)."]}